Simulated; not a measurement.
{"formula": "Na4CdH6", "space_group": "Cc", "property": "effective masses", "method": {"name": "r²SCAN without spin–orbit coupling or phonons, as the bare bands' conductivity masses, averaged over each edge's carriers at 300 K", "program": "The DFT code and BoltzTraP2 26.3.1", "known_error": "In our tests against HSE06 with spin–orbit coupling, r²SCAN's mean masses were 8% off for the electrons of 12 semiconductors and 13% off for the holes of nine, which were mostly too light."}, "notes": ["A carrier's mass is the harmonic mean over directions.", "The distance to the next band is the least at one k-point, among the states within 0.1 eV of the edge.", "Coordinates of k are in the reciprocal axes of the conventional cell.", "The remaining notes are on the crystal's structure and ground state.", "The gap in r²SCAN is typically 20 to 30% too narrow, by our tests."], "structure": {"cell": {"a": 11.107, "b": 6.164, "c": 11.318, "beta": 113.04}, "sites": [["Na", "4a", 0, 0.1167, 0], ["Na", "4a", 0.0401, 0.375, 0.2988], ["Na", "4a", 0.2167, 0.3005, 0.6282], ["Na", "4a", 0.3385, 0.1199, 0.9729], ["Cd", "4a", 0.2841, 0.2344, 0.2352], ["H", "4a", 0.0241, 0.2348, 0.4734], ["H", "4a", 0.201, 0.0012, 0.764], ["H", "4a", 0.2137, 0.291, 0.0628], ["H", "4a", 0.2429, 0.4785, 0.3073], ["H", "4a", 0.3954, 0.1899, 0.5972], ["H", "4a", 0.4588, 0.21, 0.3064]], "relaxed_in": "r²SCAN", "starting_structure": "a calculated one from the Alexandria database"}, "values": {"electron_mass_mₑ": 1.5, "electron_masses_by_direction_mₑ": {"at 2° from c": 0.95, "at 2° from the normal to the bc plane": 2.0, "along b": 2.3}, "electron_density_of_states_mass_mₑ": 1.9, "effective_density_of_conduction_states_at_300_K_per_cm3": 6.4e+19, "conduction_bottom_at": "Γ", "distance_to_the_next_conduction_band_eV": 0.09, "hole_mass_mₑ": 2.6, "hole_masses_by_direction_mₑ": {"along b": 1.8, "at 5° from the normal to the ab plane": 3.2, "at 5° from a": 3.7}, "hole_density_of_states_mass_mₑ": 6.6, "effective_density_of_valence_states_at_300_K_per_cm3": 4.3e+20, "valence_top_at": "near k = (0.87, 0.31, −0.15)", "distance_to_the_next_valence_band_eV": 0.0}, "ground_state": {"method": "r²SCAN", "program": "dft", "energy_above_hull_meV_per_atom": 43, "magnetic_order": "none"}, "run_times": {"this_property": ["r²SCAN single point with band energies, 6 runs (22 atoms, 24 k-points): from 10 s (bands at 33 k-points) to 25 s (bands at 291 k-points) on 16 vCPUs, summing to 1.7 min.", "r²SCAN single point with band energies (22 atoms, 24 k-points, bands at 1 k-point): 13 s on 4 vCPUs (Intel Xeon).", "BoltzTraP2, band interpolation and Boltzmann transport (22 atoms, 8 bands, 607 irreducible k-points): 23 s on 4 vCPUs (Intel Xeon).", "Together these used 30 vCPU-minutes."]}}